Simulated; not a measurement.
{"formula": "Na3Cr2USe6", "space_group": "C2/m", "property": "Bader charges", "method": {"name": "r²SCAN, with Bader's analysis of the density", "program": "our DFT code", "known_error": "In our tests on over 100 crystals, our DFT code's and VASP's mean charges of an element differed by 0.01 e in the median, and by about 0.3 e at most, in perchlorates, where our DFT code's match a calculation with all the electrons."}, "notes": ["A Bader charge is not an oxidation state: in a salt it's usually smaller, and in an alloy it also counts how the atoms share the space.", "Our own script averages the atoms' charges, and gives any maximum of the density on a bond between two like atoms of a non-metal or metalloid to those atoms.", "Electrons between the atoms, as in an electride, count as an atom's unless the density has a maximum there.", "The values leave out spin–orbit coupling.", "The remaining notes are on the crystal's structure and ground state.", "A partly filled 5f shell has several states in r²SCAN, and a calculation can end in one that is up to 0.1 eV per atom above the lowest, with another gap and another ranking of the magnetic orders.", "The ground state's moments on uranium are the spins alone, without the orbital moments that spin–orbit coupling brings. The real moments on uranium, and their order, may be quite different, or they may vanish.", "r²SCAN puts the filled 5f levels of uranium too high and the empty ones too low, which can close a gap, and then makes its magnetic order unreliable.", "r²SCAN can give a metal moments that are too large, or that the real one lacks, and can choose the wrong order.", "r²SCAN puts the magnetic metals Cr, Fe and Co too low in energy beside many of their compounds, so this crystal's energy above the hull may be too high."], "caution": "The crystal's structure or ground state is in some doubt; see the notes after the results.", "structure": {"cell": {"a": 6.749, "b": 11.69, "c": 7.293, "beta": 108.13}, "sites": [["Na", "2a", 0, 0, 0], ["Na", "4g", 0, 0.3391, 0], ["Cr", "4h", 0, 0.1673, 0.5], ["U", "2d", 0, 0.5, 0.5], ["Se", "4i", 0.2132, 0, 0.7162], ["Se", "8j", 0.2522, 0.3204, 0.7162]], "relaxed_in": "r²SCAN", "starting_structure": "a calculated one from the Alexandria database"}, "values": {"mean_charges_e": {"Na": 0.85, "Cr": 1.24, "U": 1.92, "Se": -1.16}, "mean_basin_volumes_Å3": {"Na": 9.5, "Cr": 11.6, "U": 20.9, "Se": 33.5}}, "ground_state": {"method": "r²SCAN", "program": "our DFT code", "energy_above_hull_meV_per_atom": 17, "magnetic_order": "ferromagnetic", "kind_of_order_is_decided_in_this_method": false}, "notes_on_the_results": {"notes": ["The remaining notes are on the crystal's structure and ground state.", "The magnetic order is undecided, since the lowest states are too close to rank with confidence.", "The ground state's bands, in r²SCAN, touch or overlap only slightly, and that functional can close a real gap.", "Spin–orbit coupling takes the ground state's density of states at the Fermi level from 0.09 to 0.12 per eV per atom."]}, "run_times": {"this_property": ["Our DFT code, r²SCAN single point with Bader charges (12 atoms, 480 k-points, spin-polarised): 3.9 min on 16 vCPUs (Intel Xeon)."]}}